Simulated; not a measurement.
{"formula": "Ca3AsCl3", "space_group": "Pm-3m", "property": "point defect", "of": {"defect": "Dy on Ca's site"}, "method": {"name": "r²SCAN+rVV10 supercell at one k-point, searched from several starting structures in PBEsol, corrected for its size, and set against HSE06's band edges, with the 4f electrons of Dy held in the core, as many as Dy³⁺ has", "program": "VASP 6.6.1, with our DFT code for the band edges and the permittivity, and pydefect 0.10.1 for the correction", "known_error": "This sort of defect wasn't checked systematically, but donors' levels deeper than 0.1 eV were 0.4 eV from measured ones on average, and anion vacancies' 0.6 eV; any level at which the 4f shell of Dy gains or loses an electron is missing, and so is any charge that needs one; formation energies were 0.5 eV off for Schottky and Frenkel pairs, nearly all in halides, and a like calculation of neutral oxygen vacancies was 0.8 eV off."}, "notes": ["The 4f electrons of Dy are held in the core, so any band edge, level or trapping that they would bring is left out.", "The remaining notes are on the crystal's structure and ground state.", "The gap in r²SCAN+rVV10 is typically 20 to 30% too narrow, by our tests."], "caution": "Some of these results are doubtful; see the notes after them.", "values": {"host_band_gap_eV": 2.73, "stable_charges": [1, 0], "further_charges_may_be_stable": true, "transition_levels": [{"charges": "+1/0", "above_valence_band_eV": null, "below_conduction_band_eV": null}], "formation_energy_with_fermi_level_at_valence_band_top_eV": {"+1": -1.03, "0": null, "-1": 3.91}, "formation_energy_with_fermi_level_in_mid_gap_eV": 0.33, "growth_for_these_energies": {"favours_the_defect": "most", "chemical_potentials_from_elements_at_0_K_eV": {"Dy": 0.0, "Ca": -0.13}, "in_equilibrium_with": ["elemental Dy", "solid CaCl₂ (structure by analogy)", "solid DyAs from the Materials Project"]}, "unpaired_electrons_outside_4f_shells": {"+1": 0, "0": 1}}, "structure": {"cell": {"a": 5.716}, "sites": [["Ca", "3c", 0, 0.5, 0.5], ["As", "1b", 0.5, 0.5, 0.5], ["Cl", "3d", 0.5, 0, 0]], "relaxed_in": "r²SCAN+rVV10", "starting_structure": "a calculated one from the Materials Project"}, "ground_state": {"method": "r²SCAN+rVV10", "program": "our DFT code", "energy_above_hull_meV_per_atom": 0, "magnetic_order": "none"}, "notes_on_the_results": {"notes": ["Charges from +1 to −1 were calculated, in a supercell of 56 atoms whose images lie 11.4 Å apart. There, at one k-point, VASP relaxed eight defect structures with PBEsol, and then, with r²SCAN+rVV10, the best at each charge that the defect held. A relaxation stops, often at its first step in the second functional, once it is predicted to gain under 4 meV more in the first or 8 meV in the second, and that gain is counted. One that runs out of steps may have up to 50 meV left. The size correction (after Kumagai and Oba) uses a static permittivity of 9.4.", "Aligned by the mean electrostatic potential, HSE06's valence-band top lies 0.29 eV below r²SCAN+rVV10's, and its conduction-band bottom 0.31 eV above r²SCAN+rVV10's, whose gap is 2.12 eV with the supercell's settings. Unless it is said below, a deep level stays put while those edges move, so its depth changes by that edge's shift.", "It isn't known whether the defect can turn negative.", "At a charge of +1, it has 4 Cl at 2.73 Å and 2 As at 2.81 Å, where Ca had 2 As at 2.86 Å and 4 Cl at 2.86 Å. At a charge of 0 the defect has the localised electron. 49% of its orbital is on one Dy, with 8% on one Ca, 5.7 Å away. The Dy's 4 bonds to Cl, of 2.73 Å, lengthen by 0.06 Å, and its 2 bonds to As, of 2.81 Å, lengthen by 0.03 Å.", "The following capture's numbers are only for information, and aren't settled, since the energy of one of its two charges isn't. At a charge of 0 the defect can capture a hole from the valence-band top, which frees 2.12 eV. The atoms then move, by 1.1 amu^½ Å in mass-weighted distance, and give 0.32 eV to phonons, so the emission peaks at 1.80 eV. Of that relaxation, 0.22 eV is the correction for the cell's size, mostly for the ions' polarisation beyond it. The motion and its forces are only those within the cell. By the forces that set off that motion, the phonons' mean energy is 31 meV, and so the Huang–Rhys factor is 11. That makes the band 0.23 eV wide at half its height in the cold, and 0.32 eV at 300 K. The two states' parabolas cross 2.5 eV up, which is the classical barrier to capture without light. Any error in HSE06's gap passes into these energies.", "At a charge of 0 the electron is loosely trapped. In our tests such ones came out up to 1.1 eV deeper than in HSE06, so that charge's energy and levels aren't settled.", "These numbers aren't settled, and are only for information. With the Fermi level at the valence-band top, the formation energy came out at 1.09 eV at a charge of 0. A localised carrier's energy is from an orbital of the distorted cell without it, and moves with its band edge from r²SCAN to HSE06. Counted from the valence-band top, the runs put the level (+1/0) at 2.12 eV.", "Cl₂ is taken as no richer than at 1000 K and 1 bar, and all else is at 0 K. With the Fermi level less than 1.03 eV above the valence-band top its energy is below zero, so it would form until it had pushed the Fermi level back.", "Only the nearest neighbours are listed, so longer bonds may be left out. HSE06 often makes so wide a gap too narrow, by a few tenths of an eV or, in the widest, by over 2 eV, so levels may lie further from one edge or both than is given, and one just inside the true gap may be missed. The edges' error also passes into the formation energies of charged states, and of those with a shallow or localised carrier."]}, "run_times": {"this_property": ["Our DFT code, r²SCAN single point, 2 runs (7 atoms): 3 s (54 k-points) and 5 s (256 k-points) on 4 vCPUs (Intel Xeon).", "Our DFT code, r²SCAN single point with band energies, 3 runs (7 atoms): from 3 s (54 k-points, bands at 3 k-points) to 6 s (54 k-points, bands at 36 k-points) on 4 vCPUs (Intel Xeon), summing to 13 s.", "Our DFT code, HSE06 single point (7 atoms, 54 k-points): 40 s on 16 vCPUs (Intel Xeon).", "Our DFT code, r²SCAN DFPT Γ-point phonons, permittivity and Born charges with their ground state (7 atoms, 5×5×5 k-mesh, 6×6×6 k-mesh for the field's response in a reduced basis): 52 s on 16 vCPUs (Intel Xeon).", "pydefect, finite-size charge corrections, 13 runs: 2 to 4 s each on 4 vCPUs (AMD EPYC), summing to 32 s.", "Its runs, timed or not, include those on the perfect crystal, and any on an element, but not those behind its hull of competing phases."]}}